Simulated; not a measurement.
{"material": "monolayer WSi₂N₄ on Ta₂Se", "family": "contacts to monolayer semiconductors", "design": {"channel": "WSi2N4", "contact": "Ta2Se", "face": null}, "system": "monolayer WSi₂N₄ on Ta₂Se", "channel": "WSi₂N₄", "contact": "Ta₂Se", "contact_structure": "tetragonal", "contact_face": "(001)", "method": "One unstrained sheet on a slab of the contact, relaxed in r²SCAN+rVV10 by our DFT code, with 0.1 eV of Gaussian smearing, from a structure that the learned potential PET-MAD had chosen and relaxed. The free sheet's HSE06 band edges, with spin–orbit shifts from r²SCAN in VASP, are placed by the electrostatic potential at the sheet's innermost atoms. The values are the cells' weighted mean.", "check_against_measurements": {"summary": "Against published spectra of 18 monolayers on clean conductors (such as those of Bruix et al.), hole barriers were 0.20 eV off (root mean square, and 0.64 at worst), and the change from one channel to another 0.13 eV off, while three monolayer transistors' electron barriers (Xing et al. and Liu et al.) were 0.16 to 0.63 eV under the calculated ones. The change from one contact to another is much less sure: in those spectra it was 0.23 eV off, no better than predicting no change (0.20), and in devices, mostly of thicker flakes that were calculated as one sheet, it was 0.34 eV off against 0.42, a gain that rests on one laboratory's series, with only 5 of 14 large calculated changes measured at half their size or more. One more measured contact gave no result, as its relaxation didn't settle. A later comparison, with one spectrum each of MoSSe, WSSe, PtTe₂, phosphorene, arsenene and PbI₂ (such as that of Sakano et al.), was worse: their hole barriers were 0.38 eV off (0.73 for phosphorene), and a change of channel 0.41 eV, against 0.73 for predicting none. Beyond those, only the dichalcogenides of Mo and W, PtSe₂, InSe and GaSe were compared. The other properties, the metallic compounds and most of the other contacts weren't.", "properties": {"electron barrier": {"bar": "missed, with an error of 0.23 eV in a change of contact in spectra, against 0.20 for predicting no change, though it met the bar in devices and, over all the spectra, for a change of channel", "least_change_taken_as_resolved": "0.45 eV"}, "hole barrier": {"bar": "missed, with an error of 0.23 eV in a change of contact in spectra, against 0.20 for predicting no change, though it met the bar in devices and, over all the spectra, for a change of channel", "least_change_taken_as_resolved": "0.45 eV"}}, "failed": {"a barrier's change between two contacts, against spectra": "an error in a change of 0.23 eV, against a bar of 0.40 and 0.20 for predicting no change, though it beat that against devices"}}, "limits": "This is an ideal, clean and static contact to an undoped sheet, unlike a metal that is evaporated straight onto one. The free sheet's edges are moved rigidly, which leaves out the contact's screening of the gap and the mixing of their states. Barriers read from transistors can be far lower. Only pure Fe, Co and Ni have spin, and no charge density wave is looked for, though a contact's free top layer can relax into one. The sheet can shift one thin slab's work function by up to about 0.3 eV.", "definitions": "The electron barrier is the sheet's conduction edge less the Fermi level, and the hole barrier the Fermi level less its valence edge. The spacing is between the two facing planes of atoms. The work of separation parts the two without letting either relax.", "free_sheet": {"structure": "MoSi₂N₄ type (α₁)", "lattice_A": [2.892, 2.892], "ionisation_energy_eV": 5.548, "electron_affinity_eV": 2.854}, "values": {"electron_barrier_eV": 0.887, "hole_barrier_eV": 1.807, "work_function_of_slab_underside_eV": 3.818, "vacuum_level_change_on_adding_sheet_eV": -0.079, "rigid_work_of_separation_J_per_m2": 0.347, "spacing_between_outer_planes_A": 3.277}, "cells": [{"contact_thickness": "1 layer", "contact_strains": [0.0391, -0.0442], "area_A2": 101.39, "weight": 1, "values": {"electron_barrier_eV": 0.887, "hole_barrier_eV": 1.807, "work_function_of_slab_underside_eV": 3.818, "vacuum_level_change_on_adding_sheet_eV": -0.079, "rigid_work_of_separation_J_per_m2": 0.347, "spacing_between_outer_planes_A": 3.277}, "largest_force_eV_per_A": 0.021, "structure_from_learned_potential": {"cell_A": [[-8.676, -5.009, 0.0], [2.892, -10.018, 0.0], [0.0, 0.0, 31.494]], "symbols": ["W", "N", "Si", "N", "N", "Si", "N", "W", "N", "Si", "N", "N", "Si", "N", "W", "N", "Si", "N", "N", "Si", "N", "W", "N", "Si", "N", "N", "Si", "N", "W", "N", "Si", "N", "N", "Si", "N", "W", "N", "Si", "N", "N", "Si", "N", "W", "N", "Si", "N", "N", "Si", "N", "W", "N", "Si", "N", "N", "Si", "N", "W", "N", "Si", "N", "N", "Si", "N", "W", "N", "Si", "N", "N", "Si", "N", "W", "N", "Si", "N", "N", "Si", "N", "W", "N", "Si", "N", "N", "Si", "N", "W", "N", "Si", "N", "N", "Si", "N", "W", "N", "Si", "N", "N", "Si", "N", "Se", "Se", "Se", "Se", "Se", "Se", "Se", "Se", "Se", "Ta", "Ta", "Ta", "Ta", "Ta", "Ta", "Ta", "Ta", "Ta", "Ta", "Ta", "Ta", "Ta", "Ta", "Ta", "Ta", "Ta", "Ta", "Ta", "Ta", "Ta", "Ta", "Ta", "Ta", "Ta", "Ta", "Ta", "Ta", "Ta", "Ta", "Ta", "Ta", "Ta", "Ta", "Ta", "Ta", "Se", "Se", "Se", "Se", "Se", "Se", "Se", "Se", "Se"], "positions_A": [[-8.757, -25.74, 20.991], [-8.758, -24.071, 22.26], [-8.757, -24.072, 23.986], [-7.31, -24.906, 24.494], [-8.756, -24.071, 19.72], [-8.754, -24.071, 17.999], [-7.308, -24.908, 17.488], [-10.203, -23.236, 20.989], [-10.204, -21.567, 22.259], [-10.203, -21.568, 23.986], [-8.757, -22.402, 24.494], [-10.202, -21.566, 19.718], [-10.2, -21.566, 17.996], [-8.754, -22.402, 17.487], [-11.648, -20.732, 20.988], [-11.65, -19.062, 22.259], [-11.649, -19.064, 23.985], [-10.203, -19.898, 24.494], [-11.648, -19.062, 19.718], [-11.647, -19.061, 17.996], [-10.201, -19.895, 17.487], [-7.31, -23.237, 20.992], [-7.31, -21.566, 22.26], [-7.311, -21.568, 23.986], [-5.864, -22.402, 24.493], [-7.311, -21.567, 19.722], [-7.31, -21.568, 18.004], [-5.867, -22.403, 17.486], [-8.757, -20.732, 20.992], [-8.757, -19.062, 22.261], [-8.757, -19.064, 23.987], [-7.31, -19.898, 24.494], [-8.757, -19.063, 19.723], [-8.757, -19.063, 18.005], [-7.312, -19.899, 17.492], [-10.203, -18.227, 20.992], [-10.203, -16.557, 22.261], [-10.203, -16.559, 23.986], [-8.756, -17.393, 24.494], [-10.203, -16.558, 19.722], [-10.201, -16.558, 18.003], [-8.756, -17.394, 17.493], [-4.418, -23.235, 20.988], [-4.419, -21.566, 22.258], [-4.419, -21.568, 23.984], [-2.973, -22.402, 24.492], [-4.418, -21.565, 19.713], [-4.418, -21.566, 17.991], [-2.971, -22.401, 17.478], [-5.864, -20.731, 20.989], [-5.865, -19.062, 22.258], [-5.865, -19.064, 23.985], [-4.419, -19.898, 24.492], [-5.864, -19.061, 19.715], [-5.863, -19.062, 17.993], [-4.418, -19.896, 17.473], [-7.31, -18.227, 20.99], [-7.31, -16.558, 22.259], [-7.311, -16.559, 23.985], [-5.864, -17.394, 24.493], [-7.309, -16.558, 19.717], [-7.308, -16.558, 17.997], [-5.864, -17.392, 17.475], [-8.756, -15.723, 20.991], [-8.756, -14.053, 22.26], [-8.757, -14.055, 23.986], [-7.31, -14.889, 24.493], [-8.756, -14.054, 19.719], [-8.755, -14.054, 17.999], [-7.311, -14.889, 17.481], [-2.973, -20.731, 20.988], [-2.974, -19.062, 22.258], [-2.973, -19.064, 23.984], [-1.527, -19.898, 24.493], [-2.974, -19.062, 19.716], [-2.973, -19.062, 17.995], [-1.525, -19.895, 17.488], [-4.419, -18.227, 20.988], [-4.419, -16.557, 22.258], [-4.419, -16.559, 23.984], [-2.973, -17.394, 24.493], [-4.42, -16.557, 19.715], [-4.418, -16.557, 17.994], [-2.97, -17.391, 17.484], [-5.864, -15.722, 20.988], [-5.865, -14.053, 22.258], [-5.865, -14.055, 23.984], [-4.419, -14.889, 24.492], [-5.865, -14.052, 19.714], [-5.863, -14.053, 17.992], [-4.416, -14.887, 17.482], [-4.419, -13.218, 20.988], [-4.42, -11.549, 22.259], [-4.419, -11.55, 23.985], [-2.973, -12.385, 24.493], [-4.42, -11.549, 19.718], [-4.419, -11.548, 17.997], [-2.972, -12.381, 17.489], [-0.002, 0.003, 14.272], [-2.892, -1.664, 14.263], [-0.958, -4.448, 14.264], [0.966, -7.231, 14.268], [-5.783, -3.339, 14.258], [-3.858, -6.12, 14.263], [-1.93, -8.901, 14.266], [-6.75, -7.789, 14.266], [-4.821, -10.575, 14.26], [-5.305, -12.802, 13.015], [0.476, -9.454, 13.019], [-0.488, -2.22, 13.017], [1.443, -5.006, 13.016], [-2.414, -11.127, 13.015], [-3.374, -3.892, 13.017], [-1.449, -6.673, 13.02], [-6.272, -5.566, 13.015], [-4.346, -8.347, 13.017], [-0.001, 0.0, 11.398], [-2.892, -1.668, 11.399], [-0.962, -4.452, 11.398], [0.965, -7.235, 11.398], [-5.783, -3.341, 11.396], [-3.856, -6.122, 11.398], [-1.929, -8.903, 11.399], [-6.75, -7.792, 11.398], [-4.82, -10.576, 11.397], [-5.302, -12.8, 9.85], [0.482, -9.461, 9.85], [-0.482, -2.226, 9.85], [1.446, -5.009, 9.85], [-2.41, -11.131, 9.85], [-3.374, -3.896, 9.85], [-1.446, -6.678, 9.85], [-6.266, -5.565, 9.85], [-4.338, -8.348, 9.85], [0.0, 0.0, 8.238], [-2.892, -1.67, 8.238], [-0.964, -4.452, 8.238], [0.964, -7.235, 8.238], [-5.784, -3.339, 8.238], [-3.856, -6.122, 8.238], [-1.928, -8.905, 8.238], [-6.748, -7.792, 8.238], [-4.82, -10.574, 8.238], [-5.302, -12.8, 7.0], [0.482, -9.461, 7.0], [-0.482, -2.226, 7.0], [1.446, -5.009, 7.0], [-2.41, -11.131, 7.0], [-3.374, -3.896, 7.0], [-1.446, -6.678, 7.0], [-6.266, -5.565, 7.0], [-4.338, -8.348, 7.0]]}, "structure_after_dft": {"cell_A": [[-8.676, -5.009, 0.0], [2.892, -10.018, 0.0], [0.0, 0.0, 31.494]], "symbols": ["W", "N", "Si", "N", "N", "Si", "N", "W", "N", "Si", "N", "N", "Si", "N", "W", "N", "Si", "N", "N", "Si", "N", "W", "N", "Si", "N", "N", "Si", "N", "W", "N", "Si", "N", "N", "Si", "N", "W", "N", "Si", "N", "N", "Si", "N", "W", "N", "Si", "N", "N", "Si", "N", "W", "N", "Si", "N", "N", "Si", "N", "W", "N", "Si", "N", "N", "Si", "N", "W", "N", "Si", "N", "N", "Si", "N", "W", "N", "Si", "N", "N", "Si", "N", "W", "N", "Si", "N", "N", "Si", "N", "W", "N", "Si", "N", "N", "Si", "N", "W", "N", "Si", "N", "N", "Si", "N", "Se", "Se", "Se", "Se", "Se", "Se", "Se", "Se", "Se", "Ta", "Ta", "Ta", "Ta", "Ta", "Ta", "Ta", "Ta", "Ta", "Ta", "Ta", "Ta", "Ta", "Ta", "Ta", "Ta", "Ta", "Ta", "Ta", "Ta", "Ta", "Ta", "Ta", "Ta", "Ta", "Ta", "Ta", "Ta", "Ta", "Ta", "Ta", "Ta", "Ta", "Ta", "Ta", "Ta", "Se", "Se", "Se", "Se", "Se", "Se", "Se", "Se", "Se"], "positions_A": [[-8.77, -25.755, 21.007], [-8.771, -24.086, 22.257], [-8.77, -24.086, 23.991], [-7.324, -24.92, 24.485], [-8.769, -24.085, 19.757], [-8.768, -24.085, 18.024], [-7.323, -24.923, 17.534], [-10.216, -23.251, 21.006], [-10.217, -21.582, 22.257], [-10.217, -21.581, 23.991], [-8.771, -22.416, 24.484], [-10.215, -21.581, 19.756], [-10.214, -21.58, 18.021], [-8.769, -22.416, 17.531], [-11.662, -20.746, 21.005], [-11.663, -19.077, 22.256], [-11.663, -19.077, 23.991], [-10.217, -19.912, 24.484], [-11.662, -19.076, 19.755], [-11.661, -19.075, 18.021], [-10.216, -19.91, 17.531], [-7.324, -23.251, 21.007], [-7.324, -21.581, 22.257], [-7.324, -21.581, 23.991], [-5.878, -22.416, 24.484], [-7.325, -21.582, 19.758], [-7.325, -21.582, 18.024], [-5.88, -22.416, 17.532], [-8.77, -20.747, 21.008], [-8.77, -19.077, 22.258], [-8.77, -19.077, 23.992], [-7.324, -19.912, 24.484], [-8.771, -19.078, 19.759], [-8.77, -19.078, 18.026], [-7.326, -19.913, 17.537], [-10.216, -18.242, 21.008], [-10.216, -16.572, 22.258], [-10.216, -16.572, 23.992], [-8.77, -17.407, 24.485], [-10.216, -16.573, 19.759], [-10.215, -16.572, 18.026], [-8.77, -17.41, 17.538], [-4.432, -23.25, 21.004], [-4.433, -21.581, 22.255], [-4.433, -21.582, 23.99], [-2.987, -22.416, 24.483], [-4.432, -21.58, 19.752], [-4.432, -21.58, 18.016], [-2.984, -22.415, 17.523], [-5.878, -20.746, 21.004], [-5.878, -19.077, 22.255], [-5.879, -19.077, 23.99], [-4.433, -19.912, 24.483], [-5.877, -19.076, 19.753], [-5.878, -19.076, 18.018], [-4.431, -19.91, 17.521], [-7.324, -18.242, 21.005], [-7.324, -16.572, 22.256], [-7.324, -16.573, 23.99], [-5.878, -17.408, 24.483], [-7.323, -16.572, 19.754], [-7.323, -16.572, 18.02], [-5.878, -17.406, 17.522], [-8.77, -15.738, 21.006], [-8.769, -14.068, 22.256], [-8.77, -14.068, 23.991], [-7.324, -14.903, 24.484], [-8.77, -14.068, 19.756], [-8.77, -14.068, 18.022], [-7.325, -14.902, 17.526], [-2.987, -20.746, 21.005], [-2.987, -19.077, 22.256], [-2.987, -19.077, 23.99], [-1.541, -19.912, 24.484], [-2.987, -19.076, 19.755], [-2.986, -19.075, 18.021], [-1.538, -19.908, 17.535], [-4.433, -18.242, 21.005], [-4.433, -16.572, 22.255], [-4.433, -16.573, 23.99], [-2.987, -17.408, 24.484], [-4.433, -16.572, 19.753], [-4.431, -16.571, 18.018], [-2.984, -17.405, 17.532], [-5.878, -15.737, 21.004], [-5.879, -14.068, 22.255], [-5.879, -14.068, 23.989], [-4.433, -14.903, 24.483], [-5.878, -14.067, 19.752], [-5.877, -14.067, 18.016], [-4.43, -14.902, 17.527], [-4.433, -13.233, 21.005], [-4.433, -11.564, 22.256], [-4.433, -11.564, 23.99], [-2.987, -12.399, 24.484], [-4.433, -11.563, 19.755], [-4.432, -11.562, 18.022], [-2.986, -12.395, 17.534], [-0.0, -0.0, 14.254], [-2.899, -1.663, 14.251], [-0.965, -4.448, 14.25], [0.964, -7.234, 14.251], [-5.778, -3.346, 14.255], [-3.855, -6.124, 14.26], [-1.934, -8.9, 14.258], [-6.748, -7.794, 14.25], [-4.817, -10.581, 14.25], [-5.299, -12.804, 13.001], [0.48, -9.457, 13.002], [-0.484, -2.223, 12.999], [1.446, -5.01, 12.999], [-2.412, -11.13, 13.007], [-3.372, -3.897, 13.007], [-1.448, -6.676, 13.005], [-6.265, -5.568, 13.004], [-4.338, -8.349, 13.006], [-0.0, 0.0, 11.386], [-2.893, -1.669, 11.387], [-0.963, -4.452, 11.386], [0.965, -7.235, 11.386], [-5.782, -3.34, 11.387], [-3.856, -6.122, 11.388], [-1.929, -8.904, 11.388], [-6.748, -7.791, 11.386], [-4.82, -10.575, 11.387], [-5.302, -12.8, 9.846], [0.482, -9.461, 9.846], [-0.482, -2.226, 9.846], [1.446, -5.009, 9.846], [-2.41, -11.131, 9.846], [-3.374, -3.896, 9.846], [-1.446, -6.678, 9.846], [-6.266, -5.565, 9.846], [-4.338, -8.348, 9.846], [0.0, 0.0, 8.231], [-2.892, -1.67, 8.231], [-0.964, -4.452, 8.231], [0.964, -7.235, 8.231], [-5.784, -3.339, 8.231], [-3.856, -6.122, 8.231], [-1.928, -8.905, 8.231], [-6.748, -7.792, 8.231], [-4.82, -10.574, 8.231], [-5.302, -12.8, 6.976], [0.482, -9.461, 6.976], [-0.482, -2.226, 6.976], [1.446, -5.009, 6.976], [-2.41, -11.131, 6.976], [-3.374, -3.896, 6.976], [-1.446, -6.678, 6.976], [-6.266, -5.565, 6.976], [-4.338, -8.348, 6.976]]}}], "run_times": ["starting structure from the learned potential PET-MAD (152 atoms): 62 s on 16 vCPUs (Intel Xeon).", "r²SCAN+rVV10 relaxation in our DFT code (152 atoms): 482 s on 60 vCPUs (Intel Xeon).", "r²SCAN+rVV10 single point in our DFT code (152 atoms): 217 s on 60 vCPUs (Intel Xeon).", "r²SCAN+rVV10 single points on the whole and its two parts in our DFT code (152 atoms): 227 s on 60 vCPUs (Intel Xeon)."]}